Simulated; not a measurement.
{"formula": "Tl3NpSb2Te6", "space_group": "C2/m", "property": "Bader charges", "method": {"name": "r²SCAN+rVV10, with Bader's analysis of the density", "program": "our DFT code", "known_error": "In our tests on over 100 crystals, our DFT code's and VASP's mean charges of an element differed by 0.01 e in the median, and by about 0.3 e at most, in perchlorates, where our DFT code's match a calculation with all the electrons."}, "notes": ["A Bader charge is not an oxidation state: in a salt it's usually smaller, and in an alloy it also counts how the atoms share the space.", "Our own script averages the atoms' charges, and gives any maximum of the density on a bond between two like atoms of a non-metal or metalloid to those atoms.", "The values leave out spin–orbit coupling.", "The remaining notes are on the crystal's structure and ground state.", "A partly filled 5f shell has several states in r²SCAN, and a calculation can end in one that is up to 0.1 eV per atom above the lowest, with another gap and another ranking of the magnetic orders.", "The ground state's moments on neptunium are the spins alone, without the orbital moments that spin–orbit coupling brings. The real moments on neptunium, and their order, may be quite different, or they may vanish.", "The ground state's band edges weren't searched for again with spin–orbit coupling, so its gap with that may be too wide. The ground state's two gaps alone don't show whether spin–orbit coupling has inverted the bands.", "With moments on an open 5f shell, the gap in r²SCAN+rVV10 was typically one to two thirds of HSE06's in our tests, both without spin–orbit coupling, which may narrow them.", "With spin–orbit coupling a gap in r²SCAN+rVV10 is usually too narrow, unless the bands are inverted, so it needn't be nearer the real one than the gap without.", "r²SCAN+rVV10 can choose the wrong magnetic order, or give one to a crystal that really has none."], "caution": "The crystal's structure or ground state is in some doubt; see the notes after the results.", "values": {"mean_charges_e": {"Tl": 0.45, "Np": 1.63, "Sb": 0.68, "Te": -0.72}, "mean_basin_volumes_Å3": {"Tl": 31.9, "Np": 24.2, "Sb": 25.6, "Te": 40.0}}, "structure": {"cell": {"a": 7.739, "b": 13.382, "c": 8.352, "beta": 107.95}, "sites": [["Tl", "2a", 0, 0, 0], ["Tl", "4g", 0, 0.3372, 0], ["Np", "2d", 0, 0.5, 0.5], ["Sb", "4h", 0, 0.1663, 0.5], ["Te", "4i", 0.2318, 0, 0.7163], ["Te", "8j", 0.2439, 0.3302, 0.7209]], "relaxed_in": "r²SCAN+rVV10", "starting_structure": "a calculated one from the Alexandria database"}, "ground_state": {"method": "r²SCAN+rVV10", "program": "our DFT code", "energy_above_hull_meV_per_atom": 10, "magnetic_order": "antiferromagnetic", "kind_of_order_is_decided_in_this_method": false}, "notes_on_the_results": {"notes": ["The remaining notes are on the crystal's structure and ground state.", "Its orders lie further apart than couplings of spins could put them, mostly by their fillings of the 5f orbitals, so the order is in doubt."]}, "run_times": {"this_property": ["Our DFT code, r²SCAN+rVV10 single point with Bader charges (24 atoms, 60 k-points, spin-polarised): 26 min on 16 vCPUs (Intel Xeon)."]}}